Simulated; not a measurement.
{"formula": "K3Cu2VCl9", "space_group": "P-3m1", "property": "magnetocrystalline anisotropy and orbital moments", "method": {"name": "r²SCAN with spin–orbit coupling, by second variation with a local stand-in for r²SCAN's exchange–correlation kernel in the spins' response", "program": "dft", "known_error": "On 20 ferromagnetic metals in our tests, given their measured structures and orders, it had the measured easy direction for 15 and the anisotropy constant within a factor of two for 10, but another order can reverse its sign."}, "notes": ["These values belong to the calculated collinear order, which may well not be the real one, and another order would have others.", "The finest k-mesh has 1,152 points, with 191 empty bands and a smearing of 0.1 eV.", "An element's sites are numbered as they come in the structure.", "The remaining notes are on the crystal's structure and ground state.", "r²SCAN binds monovalent Cu in halides too weakly against divalent Cu and the metal, by 0.3 to 0.5 eV for each Cu atom in our tests against measurement. So it makes the real CuCl, CuBr and CuI unstable, and halides with less Cu too stable.", "r²SCAN+U can choose the wrong magnetic order, or give one to a crystal that really has none."], "caution": "The crystal's structure or ground state is in some doubt; see the notes after the results.", "structure": {"cell": {"a": 6.897, "c": 8.474}, "sites": [["K", "1a", 0, 0, 0], ["K", "2d", "1/3", "2/3", 0.3251], ["Cu", "2d", "1/3", "2/3", 0.851], ["V", "1b", 0, 0, 0.5], ["Cl", "3e", 0.5, 0, 0], ["Cl", "6i", 0.1647, 0.8353, 0.6619]], "relaxed_in": "r²SCAN+U (U = 1 eV on V)", "starting_structure": "a calculated one from the Alexandria database"}, "values": {"anisotropy_constant_MJ_per_m3": null}, "ground_state": {"method": "r²SCAN+U", "program": "dft", "energy_above_hull_meV_per_atom": 30, "magnetic_order": "ferromagnetic"}, "notes_on_the_results": {"notes": ["None of the figures below is given as a value, since it is an oxide or a halide that comes out as a metal, which is often false and then spoils the anisotropy.", "Spin–orbit coupling is added to the collinear state by second variation. In r²SCAN the spin moments within atomic spheres are Cu 0.37, V 1.88, Cl1 0.08 μB. This calculation leaves out the U, so its moments and gap differ from the ground state's. The net spin moment gives μ₀M = 0.11 T. The magnetic atoms are taken to be those of V.", "The easy axis comes out as c. Spins at right angles to it, along a, cost 0.035 meV per magnetic atom more, so K = 0.016 MJ/m³, to within about 0.041 from the k-points and their smearing.", "Orbital moments within atomic spheres, in second variation, with the spins along c and then along a, and positive where parallel to the atom's spin: Cu 0.043 and 0.042; V −0.108 and −0.107 μB.", "The remaining notes are on the crystal's structure and ground state.", "The crystal comes out as a metal with its U, which suits insulators: a U favours moments, and an order of charges or orbitals that would open a gap can be missed."]}, "run_times": {"this_property": ["r²SCAN single point with force-theorem magnetic anisotropy, 2 runs (15 atoms, 144 k-points, spin-polarised): 96 s and 3.1 min (1,152-point k-mesh for the non-self-consistent bands) on 16 vCPUs (Intel Xeon).", "pymatgen, Ewald sums of magnetic dipoles: 1 s on 4 vCPUs (AMD EPYC).", "Together these used 76 vCPU-minutes."]}}